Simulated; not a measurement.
{"formula": "MgMnS2", "space_group": "R3m", "property": "magnetic ordering temperature, exchange couplings and magnons", "method": {"name": "r²SCAN linear response, with a classical Monte Carlo", "program": "The DFT code and UppASD 6.0.2", "known_error": "On insulators it came within a fifth of the measured ordering temperature for 10 of 16 in our first test, but within a quarter for only 3 of 11 in a second, where it gave 0.5 to 5 times the measured one."}, "notes": ["These values belong to the calculated collinear order, which may well not be the real one, and another order would have others.", "The spins are turned slightly, with all the electrons free to relax, and the energy is mapped on E = −Σ J e·e over pairs of unit vectors, so a positive J favours parallel spins.", "The response is on a k-mesh of 60 points, with 172 empty bands and a smearing of 0.05 eV.", "The model leaves out anisotropy, which can hold a collinear order against a small gain.", "The Curie–Weiss temperature is much rougher than an ordering temperature, and can have the wrong sign where couplings compete.", "A coupling's neighbours are the number of such pairs that an atom of its first site has, on average.", "With the same couplings, quantum spins S would have mean-field and Curie–Weiss temperatures (S + 1)/S times as large as these classical ones.", "For Cr, Mn, Fe and Ni, r²SCAN's couplings are about 1.1 to 1.7 times too strong (judging by Alaei et al., arXiv:2504.15764). Classical spins order too low, which partly hides that in the temperature.", "The remaining notes are on the crystal's structure and ground state.", "r²SCAN can choose the wrong magnetic order, or give one to a crystal that really has none."], "caution": "Some of these results are doubtful; see the notes after them.", "values": {"neel_temperature_K": null, "mean_field_temperature_K": null, "curie_weiss_temperature_K": -527, "model_keeps_the_order": false, "magnon_bandwidth_meV": null, "mean_spins_with_what_they_induce_μB": {"Mn": 4.88}, "chief_couplings": [{"pair": "Mn–Mn", "distance_Å": 3.97, "neighbours": 6, "spins": "67% opposed", "J_meV": -22.7}, {"pair": "Mn–Mn", "distance_Å": 6.88, "neighbours": 2, "spins": "parallel", "J_meV": 0.42}, {"pair": "Mn–Mn", "distance_Å": 6.88, "neighbours": 4, "spins": "half opposed", "J_meV": 0.25}, {"pair": "Mn–Mn", "distance_Å": 6.88, "neighbours": 6, "spins": "33% opposed", "J_meV": 0.04}, {"pair": "Mn–Mn", "distance_Å": 7.94, "neighbours": 6, "spins": "67% opposed", "J_meV": -0.38}, {"pair": "Mn–Mn", "distance_Å": 7.94, "neighbours": 6, "spins": "67% opposed", "J_meV": 0.03}]}, "structure": {"cell": {"a": 3.968, "c": 19.458}, "sites": [["Mg", "3a", 0, 0, 0], ["Mn", "3a", 0, 0, 0.5], ["S", "3a", 0, 0, 0.3757], ["S", "3a", 0, 0, 0.8737]], "relaxed_in": "r²SCAN", "starting_structure": "a calculated one from the Alexandria database"}, "ground_state": {"method": "r²SCAN", "program": "dft", "energy_above_hull_meV_per_atom": 27, "magnetic_order": "antiferromagnetic"}, "notes_on_the_results": {"notes": ["In this calculation it is an insulator.", "All of one atom's couplings add up to: Mn +52.6 meV. In such a sum each counts as positive where it favours this order. The model fades them out between 7 and 14 Å, and each sum is of the faded ones, though the chief couplings are given whole. Pairs that the crystal's symmetry relates have different couplings in this order, which no Heisenberg model on a rigid lattice would give. One cause may be that the order strains the cell, so that the pairs' lengths differ from those listed by up to 0.04 Å. The couplings are therefore averaged, and then add up to: Mn +46.8 meV. In the model, parallel spins lie 92 meV per spin above this order, with the structure held.", "Cooled in UppASD, the model ends in a spiral or canted state, 12 meV per spin below this order. That gain is 33.0% of the cooled state's energy. In that state the Mn–Mn pairs at 3.97 Å that are parallel in this order have a mean cosine of −0.50, and the Mn–Mn pairs at 3.97 Å that are opposed in this order have a mean cosine of −0.50. That is for the averaged couplings. With those that were calculated, a small turn lowers this order's energy markedly, so a canted state or another order may lie lower.", "In a classical Monte Carlo (UppASD) the cooled state orders at 88 K, against 270 K in mean field. Since that state isn't the collinear order that was calculated, neither of its temperatures is given as a value. Couplings from small turns may not hold so far from the calculated order, so they suggest only that turning some spins would lower it. In one direction its order has next to no stiffness, since its layers or chains are hardly coupled or since couplings cancel, and a lone layer or chain of such spins never quite orders. So the Monte Carlo's figure is only an estimate: the temperature at which the order spreads across the finite sample that was simulated, or across one of its layers. Whether and where the real crystal orders would depend on its anisotropy and on quantum fluctuations, which are left out.", "The remaining notes are on the crystal's structure and ground state.", "A non-collinear magnetic order, of which none was calculated, is likely to be lower.", "In its magnetic order, a distortion shifts atoms by up to 0.02 Å, which is averaged out in the structure that is given.", "Without a U, the gap in r²SCAN of a compound with moments on an open d shell can be several times too narrow."]}, "run_times": {"this_property": ["r²SCAN single point (16 atoms, 40 k-points, spin-polarised, light settings): 17 s on 4 vCPUs (AMD EPYC).", "r²SCAN single point with exchange couplings (16 atoms, 60 k-points, spin-polarised): 3.9 min on 16 vCPUs (AMD EPYC).", "UppASD, classical Heisenberg Monte Carlo temperature scan with the model's ground state (4 spins and 252 couplings per cell, supercells of some thousands of spins): 71 s on 16 vCPUs (AMD EPYC).", "Together these used 82 vCPU-minutes."]}}